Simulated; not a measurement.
{"film": "W", "face": "W(110)", "precursor": "W((CH3)3CN)2(N(CH3)2)2", "co_reactants": ["CH3CH2OH"], "about": "A calculated cycle of thermal atomic layer deposition (ALD), in growth on one face of the film itself, so it says nothing of nucleation on another material. Its values are calculated, and use a measurement only where they say so. The precursor and the process may never have been tried, and volatility wasn't calculated. * marks an adsorbed species, (g) a gas and (s) a solid. Formulas show which atoms are joined, and no multiple bonds.", "caveat": "In rev-vdW-DF2's tests of this slab with Cl, CO and an adatom, a finer k-mesh than the energies' moved an energy of adsorption by up to 0.04 eV (2.1%), a wider cell (where the site was the same) by 0.010 eV (0.5%), and more held layers by 0.02 eV (0.8%), where the percentages are of those energies' mean size.", "series": ["Thermal ALD on W(110) with CH3CH2OH, in which the metal's precursor changes", "Thermal ALD on W(110) from W((CH3)3CN)2(N(CH3)2)2, in which the co-reactant changes", "Thermal ALD from W((CH3)3CN)2(N(CH3)2)2 and CH3CH2OH, in which the film or its face changes"], "conditions": "W((CH3)3CN)2(N(CH3)2)2 at 10 Pa for 2 s, then CH3CH2OH at 100 Pa for 10 s, each followed by 5 s in vacuum.", "method": {"slab": "The slab was cut from the crystal at rev-vdW-DF2's lattice (a = 3.172 Å), and is 6.7 Å thick, with its lowest 50% of atoms held.", "dft": "Plane-wave PAW DFT in our DFT code. Each adsorbed fragment and each step was calculated alone on a slab about 11 to 14 Å wide. Learned potentials proposed poses and paths, and rev-vdW-DF2 gave the structures and the adsorbates' harmonic vibrations. r²SCAN+rVV10, optB88-vdW and RPBE are single points on those. optB88-vdW is close kin to rev-vdW-DF2, so their agreement shows little. RPBE has no dispersion, and can leave a molecule unbound on those structures, which acts as a false barrier to its landing, so its kinetics means little for bulky precursors.", "network": "The steps were listed by rule: the loss of each ligand, the scissions of small fragments, chosen transfers of H and of ligands, and the ways to volatile products. A step outside that list may be faster. A metal complex or silane that any of our cycles doses is taken only in the pose in which it lands, even where a step makes it on the face. Some have a form that is lower by 0.2 to about 2 eV, so such a step can be far too slow. A larger ligand breaks down only by the one or two routes that a rough search with the learned potential PET-MAD found easiest, and takes H in one order. That choice matters: for one Ru precursor, adding other cycles' carbon fragments cut the growth 7 to 600 times, and the precursor's own deposition thousands of times.", "rates": "Harmonic transition-state theory, on the adsorbates' own modes less a saddle's lowest, with those under 50 cm⁻¹ raised to that, and ideal gases with their full entropy. There's no tunnelling, and equivalent paths count once. Diffusion and a molecule's landing in its adsorbed state are assumed to have no barrier. An atom joins or leaves a solid, with no barrier, as a bare adatom. On a flat face a lone one usually lies well above the solid, so the last ligand may leave more easily at a real step or island. A metal atom can also do so with one of the face's O, as at a kink, and in a further run with one halogen. Either can give etching, which may or may not be real. Where DFT's layers of a compound film's own elements, or of Al or Zn, gather into islands, atoms also pass straight between those and the solids, which can speed etching as well as growth, though a step's values are a lone adatom's. Other atoms first have to leave theirs.", "simulation": "Our own mean-field rate equations, with 15 sites a nm² and nothing fitted to measurements, ran from the clean face for up to 100 cycles. Residues can go on building up for thousands, so even a growth that isn't marked as still changing may later fall, or stop. By-products never return, one with a metal, Si or B but no C or H leaves no faster than its vapour pressure in that functional allows (where it isn't also a reactant, and the calculated solids and 100 Pa of O2 can make it up; RPBE's is often many powers of ten above the others', and can give false etching), and the face keeps its structure. In a cycle, residues stay on top and block the face, and a solid that their chemical potentials favour is only noted. The precursor was also run by itself, on the steps that all its cycles on this face share, and once more with its metal's carbides, nitrides, oxides and phosphides free to grow and one atomic layer of the film within reach. Any carbon of its own can also become graphite, with no barrier, in a third such run, and in no other. In those three its own O, and its N except on a nitride, are crowded as its other fragments are. No other solid has a surface of its own, so the model can miss the growth of an oxide that ends a real window. The cycles ended sooner only where they repeated exactly, or were very slow to integrate. Any others are marked as still changing if their deposit varied by over 5% plus 0.005 atoms a nm² in the last 30, unless they swing. A swing's mean can depend on the time steps. Bare foreign adatoms that are under 1e-20 a site name no solid, unless the face also holds islands of them, or bare carbon chains.", "crowding": "A fragment's binding weakens as in DFT's layers of it, or of one with the same two or more atoms other than H, and steeply beyond the densest, which a small cell can make too sharp for a large ligand. Any other, and NH3, is raised by the layer's spreading pressure times its van der Waals footprint, and if it's volatile by at most its binding. Any attraction in DFT's layers is left out, unless single atoms gather into islands. A gas with a calculated vapour pressure counts as volatile above 1e-4 Pa, a sharp switch that can itself start or stop the growth. Only this cycle's own layers lend their curves, so another cycle on this face may crowd the same fragment differently. A molecule that may lie on top of the layer takes almost no room, so one that evaporates slowly can pile up past a layer. A metal complex's saddle is raised as its reactants are, and any other by the mean of its two sides. There are no hydrogen bonds between unlike species, so NH3 and H2O are hindered too much. In 5678 of our rev-vdW-DF2 calculations of a fragment or a saddle in a layer of another, made after this rule was chosen, the mean rise was 0.52 eV, and 0.80 eV by this rule, whose mean error was 0.50 eV (77% of the rises' mean size). 40% of those layers were of O, CO, Cl or F, and 75% on pure metals. A full layer can jam, since a step's products need their whole size in it, which can give a false lack of growth. Growth can be very sensitive to those sizes: making one residue 7% smaller cut one cycle's a hundredfold, and giving fragments that differ only in H their own sizes, in place of one, moved some onsets by over 200 K, in several functionals alike. The model also assumes that H crowds only H, that bare metal atoms crowd only each other, that a co-reactant's own O, N, halogen, Si, B, Al or Zn species crowd only each other (but for O beside a halide or oxide precursor), and that all the rest crowd each other. In DFT's layers those groups do crowd each other. The assumption stands in for a real layer's defects and for reactions on top of it, so the groups' amounts can add up to more than a real face holds. One further run has a single group. Where a layer was calculated in two cells, and its lone fragment binds more strongly in the wider one than in the narrower, that gain is left out, as is any smaller repulsion."}, "checks_against_measurements": ["This model missed our pass mark against published processes (70% of each outcome right, and temperatures within 50 K, better than guessing their median and 75% in order). So did an earlier version, whose cases guided its changes. It ran at its own doses, on flat faces, and is fitted to no case, but wasn't built blind to any. Growth counted, self-limited or not, at any temperature that the paper tried, unless one foreign solid stayed favoured. The figures are rev-vdW-DF2's. Its new cases are too few for a pass. Of 6 processes that grew the metal, it grew it in 3, but all of those are just old cases with one more dose. In 6 that grew an oxide or a nitride, it grew no metal, but nothing else either. For 7 precursors, its temperatures of decomposition were a mean 219 K from the published ones (42% of the absolute temperature; +162 K with its sign), or 120 K (23%; +40 K) if their carbon can become graphite, against 85 K for guessing their median. Many of the published ones are only upper bounds, and one is disputed. On the old cases, which are no test of the changes, it grew the metal in 19 of the 24 that did (RPBE in 4, and rev-vdW-DF2 in 2 if every adsorbate crowds every other), and wrongly in 3 of the 11 that didn't. It was off by 78 K (16%; +58 K) in 18 lowest reported temperatures of growth, against 47 K for guessing, and by 267 K (50%; +255 K) in 8 of decomposition, or 126 K (24%; +37 K) with graphite, against 86 K. Temperatures outside 50 to 650 °C count as those ends, and without graphite 9 of the 15 precursors didn't decompose below 650 °C. Most of the processes that grew the metal burn the ligands of Ru, Rh or Ir, and none confirms the model's growth from a chloride, or of a silicide or an aluminide.", "The model also missed our pass mark on published processes for Co, Cu, Ni, Pt, W and four nitrides, with no silicide or aluminide among them. They were listed beforehand, but the model was then changed after runs on closely related cycles, and a few weren't calculated. In rev-vdW-DF2 it grew the metal in 13 of 15 that did (7 if every adsorbate crowds every other, and 4 in RPBE), though two of those were only a Cu precursor's own decomposition. The count stayed at 13 until more of nitrogen's steps were added, which made it 14, but that came after these results had been seen, so the gain is no test. It grew the metal in just 2 of 12 more that had been set aside as poorer tests. It grew a conducting nitride in 2 of 10 that did, and only from 450 °C. Of 28 that gave an oxide, another nitride or nothing, it wrongly grew the conductor in 11 (4 with that crowding), and nothing in 14. With O₂ or O₃ as the only co-reactant, all 12 processes of Co, Cu, Ni and W really gave oxides, but it gave the metal in 7. It was off by a mean 122 K (23% of the absolute temperature; +89 K with its sign) in 11 lowest reported temperatures of growth, most of all on the nitrides, against 79 K for guessing their median. In 11 temperatures of decomposition, many only bounds and none on Cu or Ni, it was off by 264 K (51%; +264 K), or 135 K (26%; +84 K) with graphite, against 66 K. Those figures count as 650 °C the 2 that didn't grow below that, and the 7 that didn't decompose (1 with graphite).", "Against the tabulated enthalpies of 26 whole reactions of 12 precursors (halides, carbonyls and RuO₄), for each molecule of precursor, the mean absolute error was 1.57 eV (47% of the mean size) in rev-vdW-DF2, 1.59 (47%) in r²SCAN+rVV10, 1.94 (57%) in optB88-vdW and 1.76 (52%) in RPBE. Every one was too far uphill in every method, so the methods' spread doesn't show this error. VASP repeated three of them in all but RPBE, and was a further 0.05 to 0.36 eV uphill (2% to 13% of the error). In rev-vdW-DF2, 93 differences between them of over 0.3 eV (5.1 on average) were 15% off, and 95% had the right sign. So rev-vdW-DF2 missed our pass mark (0.5 eV and 15%). For 3 that burn two precursors' ligands, the mean absolute error was 5.53 eV (8.9% of the mean size) in rev-vdW-DF2, 4.46 (7.1%) in r²SCAN+rVV10, 5.67 (9.1%) in optB88-vdW and 4.88 (7.8%) in RPBE. So rev-vdW-DF2 missed our pass mark (the same).", "Against 15 barriers of small molecules on Ru, Rh, Ir and NiAl, derived from measurements (three are those of functionals that match molecular beams, one of them RPBE), the mean absolute error was 0.41 eV (46% of the mean size) in rev-vdW-DF2, 0.50 (55%) in r²SCAN+rVV10, 0.35 (39%) in optB88-vdW and 0.16 (18%) in RPBE. On average rev-vdW-DF2 put the 7 from the gas 0.56 eV (77%) too low, the 5 splittings on the surface 0.29 eV (31%) too low and the 3 recombinations 0.28 eV (22%) too high. In rev-vdW-DF2, 29 differences between them of over 0.2 eV (0.87 on average) were 58% off, and 86% had the right sign. So rev-vdW-DF2 missed our pass mark (0.2 eV and 25%, with differences under 50% off and 85% right in sign). RPBE met it. Trends between faces are barely tested. No measured case had a halogen, a precursor or a large ligand, or was on Mo or a silicide.", "Against 9 binding energies of H, O and small molecules on Ru, Rh and Ir, derived from measurements, the mean absolute error was 0.33 eV (29% of the mean size) in rev-vdW-DF2, 0.49 (43%) in r²SCAN+rVV10, 0.33 (29%) in optB88-vdW and 0.29 (25%) in RPBE. In rev-vdW-DF2, all of them were too strong. RPBE's error is mostly that of NH₃ and two alkanes, which it binds too weakly or not at all. In rev-vdW-DF2, 7 differences between them of over 0.2 eV (0.61 on average) were 25% off, and 100% had the right sign. So rev-vdW-DF2 missed our pass mark (0.2 eV and 25%, with differences under 50% off and 85% right in sign). Trends between faces are barely tested. No measured case had a halogen, a precursor or a large ligand, or was on Mo or a compound."], "this_network": {"fragments": 98, "steps": {"with a saddle": 150, "with no saddle on their lowest proposed path": 3, "with an estimated top": 2}, "layers": 18}, "how_steps_are_given": "Each functional's list is the reaction energy and the barrier (electronic, in eV), and log10 of the rate constant per second at 200, 300 and 400 °C. All are for the bare face, and count from reactants that lie apart, so crowding changes them. A rate is the constant times each reactant's coverage, and a landing's is for one site at its dose's pressure. The bonds and the prefactor are rev-vdW-DF2's, and the prefactor goes with the electronic barrier at 300 °C. The lists of fastest steps rank only scissions, chosen transfers and desorption, and not additions or most other reverse steps, which may be faster.", "cycle": {"simulation": "rev-vdW-DF2's at 400 °C", "outcome": "no growth of W, with solid C favoured", "route": "A closed route for one unit of film, which doesn't run at any useful rate. It's pieced together from the commonest steps in any of that simulation's cycles, with a preference for taking up a co-reactant and for ordinary by-products.", "net": {"reaction": "W((CH3)3CN)2(N(CH3)2)2(g) + CH3CH2OH(g) → W(s) + 2 CH3NCH2(g) + CH3CHO(g) + 2 CH3CN(g) + 4 CH4(g)", "electronic energy, and free energy at 200, 300 and 400 °C with each gas at 1 bar, in eV": {"rev-vdW-DF2": [3.8, -2.01, -3.07, -4.12], "r²SCAN+rVV10": [4.07, -1.74, -2.8, -3.85], "optB88-vdW": [3.85, -1.95, -3.02, -4.07], "RPBE": [1.78, -4.03, -5.09, -6.14]}, "agreement": "The functionals agree on the sign at 300 °C, where they differ by up to 2.29 eV, or 66% of its mean size.", "by_other_methods": {"about": "Enthalpy at 298 K, partly from measurement. The gases and the solid's free atoms are in each method, in Gaussians, with rev-vdW-DF2's vibrations. The atoms condense by their elements' measured enthalpies of sublimation (CRC Handbook, 2000), and a compound forms from its elements in rev-vdW-DF2. It has no spin–orbit coupling, whose lowering of a heavy atom would put deposition further downhill. No rate or simulation uses it. Against the tabulated enthalpies of 12 reductions of gaseous halides and oxides by H₂, the mean absolute error was 0.46 eV (20% of the mean size) in ωB97M-V, 0.55 (23%) in ωB97M(2) and 0.35 (15%) in CCSD(T). So ωB97M-V missed our pass mark (0.5 eV and 15%). On the 26 reactions by which the slabs' methods were checked, the mean absolute error was 0.72 eV (21% of the mean size) in ωB97M-V, 0.85 (25%) in ωB97M(2) and 0.32 (9.4%) in CCSD(T). On the 3 that burn ligands, the mean absolute error was 1.68 eV (2.7% of the mean size) in ωB97M-V, 1.68 (2.7%) in ωB97M(2) and 0.32 (2.1%) in CCSD(T) (on the 1 that gave a value). No scored case had Rh or Ir.", "enthalpy_at_25_°C_eV": {"ωB97M-V": 2.3, "ωB97M(2)": 3.24}}}, "doses": [{"dose": "W((CH3)3CN)2(N(CH3)2)2", "sum": "W((CH3)3CN)2(N(CH3)2)2(g) + 2 H* → W(s) + 2 CH3NCH2(g) + 2 CH3CN(g) + 4 CH4(g)", "steps": [{"step": "W((CH3)3CN)2(N(CH3)2)2(g) → W((CH3)3CN)2(N(CH3)2)2*", "rev-vdW-DF2": [-4.58, 0.0, 3.6, 3.6, 3.5], "r²SCAN+rVV10": [-5.2, 0.0, 3.6, 3.6, 3.5], "optB88-vdW": [-4.61, 0.0, 3.6, 3.6, 3.5], "RPBE": [-0.61, 0.0, -0.2, -1.4, -2.1]}, {"step": "W((CH3)3CN)2(N(CH3)2)2* → W((CH3)3CN)2(N(CH3)2)* + N(CH3)2*", "rev-vdW-DF2": [-0.97, 0.19, 12.0, 12.3, 12.5], "r²SCAN+rVV10": [-1.11, 0.18, 12.1, 12.4, 12.6], "optB88-vdW": [-0.86, 0.2, 11.9, 12.2, 12.5], "RPBE": [-1.41, 0.0, 13.0, 13.1, 13.1], "bonds_at_the_saddle": "W–N 3.57 Å", "log10_prefactor": 14.0}, {"step": "W((CH3)3CN)2(N(CH3)2)* → W((CH3)3CN)2* + N(CH3)2*", "rev-vdW-DF2": [-0.44, 0.96, 2.8, 4.5, 5.7], "r²SCAN+rVV10": [-0.4, 1.01, 2.3, 4.1, 5.3], "optB88-vdW": [-0.46, 1.0, 2.4, 4.1, 5.4], "RPBE": [-0.55, 1.39, -1.8, 0.7, 2.5], "bonds_at_the_saddle": "W–N 2.59 Å", "log10_prefactor": 12.9}, {"step": "W((CH3)3CN)2* → W(CH3C(CH2)(CH3)N)((CH3)3CN)* + H*", "rev-vdW-DF2": [-0.76, 0.68, 6.2, 7.1, 7.8], "r²SCAN+rVV10": [-1.08, 0.5, 8.2, 8.8, 9.2], "optB88-vdW": [-0.46, 0.98, 3.1, 4.5, 5.6], "RPBE": [0.06, 1.5, -2.4, 0.0, 1.7], "bonds_at_the_saddle": "C–H 1.41 Å", "log10_prefactor": 13.2}, {"step": "W(CH3C(CH2)(CH3)N)((CH3)3CN)* → W((CH3)3CN)* + CH3C(CH2)(CH3)N*", "rev-vdW-DF2": [-0.15, 0.86, 5.2, 6.9, 8.0], "r²SCAN+rVV10": [-0.23, 1.01, 3.6, 5.5, 6.9], "optB88-vdW": [-0.17, 0.74, 6.5, 7.9, 8.9], "RPBE": [-0.37, 0.4, 10.2, 10.9, 11.5], "bonds_at_the_saddle": "W–C 3.19 Å", "log10_prefactor": 14.5}, {"step": "W((CH3)3CN)* → W(CH3C(CH2)(CH3)N)* + H*", "rev-vdW-DF2": [-0.2, 0.68, 6.5, 7.6, 8.3], "r²SCAN+rVV10": [-0.3, 0.7, 6.3, 7.4, 8.2], "optB88-vdW": [-0.15, 0.75, 5.8, 7.0, 7.8], "RPBE": [-0.17, 0.72, 6.1, 7.2, 8.0], "bonds_at_the_saddle": "C–H 1.49 Å", "log10_prefactor": 13.5}, {"step": "W(CH3C(CH2)(CH3)N)* → W* + CH3C(CH2)(CH3)N*", "rev-vdW-DF2": [-0.29, 0.15, 11.0, 11.3, 11.5], "r²SCAN+rVV10": [-0.36, 0.14, 11.1, 11.4, 11.6], "optB88-vdW": [-0.22, 0.16, 10.8, 11.1, 11.4], "RPBE": [-0.25, 0.21, 10.4, 10.8, 11.0], "bonds_at_the_saddle": "W–C 2.58 Å", "log10_prefactor": 12.6}, {"step": "CH3C(CH2)(CH3)N* → CH3C(CH3)N* + CH2*", "times": "2", "rev-vdW-DF2": [-0.38, 0.55, 8.2, 9.2, 9.8], "r²SCAN+rVV10": [-0.45, 0.53, 8.4, 9.3, 9.9], "optB88-vdW": [-0.34, 0.59, 7.8, 8.8, 9.5], "RPBE": [-0.37, 0.59, 7.7, 8.7, 9.5], "bonds_at_the_saddle": "C–C 2.09 Å", "log10_prefactor": 14.0}, {"step": "CH3C(CH3)N* → CH3C(CH2)N* + H*", "times": "2", "rev-vdW-DF2": [-0.7, 0.57, 8.0, 8.9, 9.5], "r²SCAN+rVV10": [-0.9, 0.59, 7.8, 8.7, 9.3], "optB88-vdW": [-0.58, 0.65, 7.2, 8.2, 8.9], "RPBE": [-0.59, 0.64, 7.3, 8.3, 9.0], "bonds_at_the_saddle": "C–H 1.54 Å", "log10_prefactor": 13.9}, {"step": "CH3C(CH2)N* → CH3C(CH)N* + H*", "times": "2", "rev-vdW-DF2": [-0.54, 0.35, 10.4, 10.9, 11.2], "r²SCAN+rVV10": [-0.64, 0.35, 10.4, 10.9, 11.3], "optB88-vdW": [-0.54, 0.39, 10.0, 10.6, 11.0], "RPBE": [-0.55, 0.37, 10.2, 10.7, 11.1], "bonds_at_the_saddle": "C–H 1.53 Å", "log10_prefactor": 14.0}, {"step": "CH3C(CH)N* → CH3CN* + CH*", "times": "2", "rev-vdW-DF2": [-0.93, 0.64, 7.1, 8.2, 8.9], "r²SCAN+rVV10": [-1.23, 0.55, 8.1, 9.0, 9.6], "optB88-vdW": [-0.84, 0.73, 6.1, 7.3, 8.2], "RPBE": [-0.96, 0.71, 6.3, 7.6, 8.4], "bonds_at_the_saddle": "C–C 1.91 Å", "log10_prefactor": 13.8}, {"step": "N(CH3)2* → CH3NCH2* + H*", "times": "2", "rev-vdW-DF2": [-0.93, 0.49, 8.7, 9.4, 9.9], "r²SCAN+rVV10": [-1.16, 0.49, 8.6, 9.3, 9.8], "optB88-vdW": [-0.8, 0.57, 7.8, 8.7, 9.3], "RPBE": [-0.86, 0.54, 8.1, 8.9, 9.5], "bonds_at_the_saddle": "C–H 1.47 Å", "log10_prefactor": 13.7}, {"step": "CH3NCH2* → CH3NCH2(g)", "times": "2", "rev-vdW-DF2": [2.82, 2.82, -11.9, -6.8, -3.1], "r²SCAN+rVV10": [3.19, 3.19, -15.8, -9.9, -5.9], "optB88-vdW": [2.71, 2.71, -10.7, -5.8, -2.3], "RPBE": [1.78, 1.78, -0.8, 2.4, 4.7], "log10_prefactor": 18.1}, {"step": "CH3CN* → CH3CN(g)", "times": "2", "rev-vdW-DF2": [3.48, 3.48, -19.2, -12.9, -8.4], "r²SCAN+rVV10": [3.9, 3.9, -23.8, -16.6, -11.6], "optB88-vdW": [3.31, 3.31, -17.5, -11.4, -7.2], "RPBE": [2.53, 2.53, -9.1, -4.6, -1.3], "log10_prefactor": 17.7}, {"step": "CH* + H* → CH2*", "times": "2", "rev-vdW-DF2": [0.88, 1.07, 1.9, 3.9, 5.3], "r²SCAN+rVV10": [1.08, 1.17, 0.8, 3.0, 4.5], "optB88-vdW": [0.86, 1.09, 1.7, 3.7, 5.1], "RPBE": [0.92, 1.08, 1.8, 3.8, 5.2], "bonds_at_the_saddle": "C–H 1.46 Å", "log10_prefactor": 13.2}, {"step": "CH2* + H* → CH3*", "times": "4", "rev-vdW-DF2": [0.43, 1.01, 2.6, 4.5, 5.9], "r²SCAN+rVV10": [0.52, 1.14, 1.2, 3.4, 4.9], "optB88-vdW": [0.39, 1.0, 2.7, 4.6, 6.0], "RPBE": [0.39, 1.01, 2.6, 4.5, 5.9], "bonds_at_the_saddle": "C–H 1.69 Å", "log10_prefactor": 13.4}, {"step": "CH3* + H* → CH4*", "times": "4", "rev-vdW-DF2": [0.86, 1.56, -2.5, 0.6, 2.7], "r²SCAN+rVV10": [1.15, 1.82, -5.2, -1.7, 0.7], "optB88-vdW": [0.69, 1.47, -1.5, 1.3, 3.3], "RPBE": [0.42, 1.4, -0.8, 2.0, 3.9], "bonds_at_the_saddle": "C–H 1.50 Å", "log10_prefactor": 14.3}, {"step": "CH4* → CH4(g)", "times": "4", "rev-vdW-DF2": [0.12, 0.12, 11.3, 11.3, 11.3], "r²SCAN+rVV10": [0.15, 0.15, 11.0, 11.0, 11.1], "optB88-vdW": [0.15, 0.15, 10.9, 11.0, 11.0], "RPBE": [-0.07, 0.0, 13.0, 13.0, 12.7], "log10_prefactor": 12.4}, {"step": "W* → W(s)", "reaction_energy_eV": {"rev-vdW-DF2": -1.3, "r²SCAN+rVV10": -1.36, "optB88-vdW": -1.22, "RPBE": -1.2}}]}, {"dose": "CH3CH2OH", "sum": "CH3CH2OH(g) → CH3CHO(g) + 2 H*", "steps": [{"step": "CH3CH2OH(g) → CH3CH2OH*", "rev-vdW-DF2": [-0.97, 0.0, 5.1, 5.0, 5.0], "r²SCAN+rVV10": [-1.13, 0.0, 5.1, 5.0, 5.0], "optB88-vdW": [-1.01, 0.0, 5.1, 5.0, 5.0], "RPBE": [-0.27, 0.0, 4.0, 3.7, 3.5]}, {"step": "CH3CH2OH* → CH3CH2O* + H*", "rev-vdW-DF2": [-1.52, 0.31, 10.9, 11.2, 11.4], "r²SCAN+rVV10": [-1.72, 0.31, 11.0, 11.3, 11.5], "optB88-vdW": [-1.5, 0.36, 10.4, 10.8, 11.1], "RPBE": [-1.25, 0.45, 9.4, 10.0, 10.4], "bonds_at_the_saddle": "O–H 1.20 Å", "log10_prefactor": 13.9}, {"step": "CH3CH2O* → CH3CHO* + H*", "rev-vdW-DF2": [-0.3, 0.82, 5.7, 7.0, 7.9], "r²SCAN+rVV10": [-0.48, 0.8, 5.9, 7.1, 8.0], "optB88-vdW": [-0.16, 0.92, 4.6, 6.1, 7.1], "RPBE": [-0.2, 0.93, 4.6, 6.0, 7.0], "bonds_at_the_saddle": "C–H 1.55 Å", "log10_prefactor": 14.2}, {"step": "CH3CHO* → CH3CHO(g)", "rev-vdW-DF2": [2.22, 2.22, -5.3, -1.3, 1.5], "r²SCAN+rVV10": [2.58, 2.58, -9.2, -4.5, -1.2], "optB88-vdW": [2.15, 2.15, -4.6, -0.7, 2.0], "RPBE": [1.23, 1.23, 5.2, 7.4, 8.9], "log10_prefactor": 18.2}]}]}, "competing_reactions": {"fastest_steps_of_each_reactant_and_ligand": {"W((CH3)3CN)2(N(CH3)2)2*": [{"step": "W((CH3)3CN)2(N(CH3)2)2* → W((CH3)3CN)2(N(CH3)2)* + N(CH3)2*", "values": "as above"}, {"step": "W((CH3)3CN)2(N(CH3)2)2* → W(CH3C(CH2)(CH3)N)((CH3)3CN)(N(CH3)2)2* + H*", "rev-vdW-DF2": [-0.68, 0.55, 8.5, 9.3, 9.8], "r²SCAN+rVV10": [-0.81, 0.58, 8.1, 9.0, 9.6], "optB88-vdW": [-0.56, 0.64, 7.5, 8.5, 9.2], "RPBE": [-0.55, 0.68, 7.1, 8.2, 8.9], "bonds_at_the_saddle": "C–H 1.51 Å", "log10_prefactor": 14.1}, {"step": "W((CH3)3CN)2(N(CH3)2)2* → W((CH3)3CN)2(CH3NCH2)(N(CH3)2)* + H*", "rev-vdW-DF2": [-1.07, 0.54, 8.3, 9.1, 9.7], "r²SCAN+rVV10": [-1.29, 0.51, 8.5, 9.3, 9.8], "optB88-vdW": [-0.92, 0.7, 6.6, 7.7, 8.5], "RPBE": [-1.03, 0.88, 4.7, 6.1, 7.1], "bonds_at_the_saddle": "C–H 1.54 Å", "log10_prefactor": 13.8}, {"step": "W((CH3)3CN)2(N(CH3)2)2* → W((CH3)3CN)2(N(CH3)2)2(g)", "rev-vdW-DF2": [4.58, 4.58, -25.4, -16.9, -10.9], "r²SCAN+rVV10": [5.2, 5.2, -32.0, -22.3, -15.5], "optB88-vdW": [4.61, 4.61, -25.8, -17.2, -11.1], "RPBE": [0.61, 0.61, 13.0, 13.1, 13.1], "log10_prefactor": 23.4}], "CH3CH2OH*": [{"step": "CH3CH2OH* → CH3CH2O* + H*", "values": "as above"}, {"step": "CH3CH2OH* + N(CH3)2* → HN(CH3)2* + CH3CH2O*", "rev-vdW-DF2": [-0.79, 0.46, 7.9, 8.8, 9.4], "r²SCAN+rVV10": [-0.85, 0.51, 7.4, 8.3, 9.0], "optB88-vdW": [-0.82, 0.42, 8.3, 9.1, 9.7], "RPBE": [-0.76, 0.41, 8.4, 9.2, 9.7], "bonds_at_the_saddle": "O–H 0.98 Å, H–N 2.44 Å", "log10_prefactor": 12.8}, {"step": "CH3CH2OH* → CH3CH2OH(g)", "rev-vdW-DF2": [0.97, 0.97, 6.6, 8.3, 9.4], "r²SCAN+rVV10": [1.13, 1.13, 4.9, 6.8, 8.1], "optB88-vdW": [1.01, 1.01, 6.2, 7.9, 9.1], "RPBE": [0.27, 0.27, 13.0, 13.1, 13.1], "log10_prefactor": 16.8}], "(CH3)3CN*": [{"step": "(CH3)3CN* → CH3C(CH2)(CH3)N* + H*", "rev-vdW-DF2": [-0.32, 0.85, 5.2, 6.5, 7.4], "r²SCAN+rVV10": [-0.48, 0.87, 5.0, 6.4, 7.3], "optB88-vdW": [-0.18, 0.95, 4.1, 5.6, 6.7], "RPBE": [-0.12, 0.98, 3.8, 5.3, 6.4], "bonds_at_the_saddle": "C–H 1.56 Å", "log10_prefactor": 14.0}], "N(CH3)2*": [{"step": "N(CH3)2* → CH3NCH2* + H*", "values": "as above"}, {"step": "CH3CH2OH* + N(CH3)2* → HN(CH3)2* + CH3CH2O*", "values": "as above"}]}, "the_precursor_alone": {"about": "One dose and purge of the precursor on the clean face at 400 °C, in rev-vdW-DF2's simulation.", "gases_given_off_less_taken_up_per_nm2": {"H2(g)": 11, "W((CH3)3CN)2(N(CH3)2)2(g)": -0.76, "N2(g)": 0.04, "CH3C(CH2)CH3(g)": 0.0084}, "left_on_each_nm2": {"C2*": 4.5, "N*": 2.9, "C*": 0.061}, "one_of_its_routes": "W((CH3)3CN)2(N(CH3)2)2(g) → W(s) + 15 H2(g) + 6 C2* + 4 N*", "steps": [{"step": "W((CH3)3CN)2(N(CH3)2)2(g) → W((CH3)3CN)2(N(CH3)2)2*", "values": "as above"}, {"step": "W((CH3)3CN)2(N(CH3)2)2* → W((CH3)3CN)2(N(CH3)2)* + N(CH3)2*", "values": "as above"}, {"step": "W((CH3)3CN)2(N(CH3)2)* → W((CH3)3CN)2* + N(CH3)2*", "values": "as above"}, {"step": "W((CH3)3CN)2* → W(CH3C(CH2)(CH3)N)((CH3)3CN)* + H*", "values": "as above"}, {"step": "W(CH3C(CH2)(CH3)N)((CH3)3CN)* → W((CH3)3CN)* + CH3C(CH2)(CH3)N*", "values": "as above"}, {"step": "W((CH3)3CN)* → W(CH3C(CH2)(CH3)N)* + H*", "values": "as above"}, {"step": "W(CH3C(CH2)(CH3)N)* → W* + CH3C(CH2)(CH3)N*", "values": "as above"}, {"step": "CH3C(CH2)(CH3)N* → CH3C(CH3)N* + CH2*", "times": "2", "values": "as above"}, {"step": "CH3C(CH3)N* → CH3C(CH2)N* + H*", "times": "2", "values": "as above"}, {"step": "CH3C(CH2)N* → CH3C(CH)N* + H*", "times": "2", "values": "as above"}, {"step": "CH3C(CH)N* → CH3CN* + CH*", "times": "2", "values": "as above"}, {"step": "N(CH3)2* → CH3NCH2* + H*", "times": "2", "values": "as above"}, {"step": "CH3NCH2* → CH3NCH* + H*", "times": "2", "rev-vdW-DF2": [-0.7, 0.27, 11.2, 11.6, 11.9], "r²SCAN+rVV10": [-0.89, 0.28, 11.1, 11.5, 11.8], "optB88-vdW": [-0.64, 0.3, 11.0, 11.4, 11.7], "RPBE": [-0.67, 0.29, 11.0, 11.4, 11.7], "bonds_at_the_saddle": "C–H 1.63 Å", "log10_prefactor": 14.0}, {"step": "CH3NCH* → CH3N* + CH*", "times": "2", "rev-vdW-DF2": [-1.26, 0.59, 7.2, 8.2, 8.9], "r²SCAN+rVV10": [-1.36, 0.69, 6.2, 7.4, 8.2], "optB88-vdW": [-1.29, 0.53, 7.8, 8.7, 9.4], "RPBE": [-1.3, 0.57, 7.4, 8.4, 9.1], "bonds_at_the_saddle": "C–N 2.00 Å", "log10_prefactor": 13.4}, {"step": "CH3CN* → CH2CN* + H*", "times": "2", "rev-vdW-DF2": [0.31, 0.92, 4.6, 6.1, 7.1], "r²SCAN+rVV10": [0.25, 0.96, 4.1, 5.7, 6.8], "optB88-vdW": [0.38, 1.0, 3.7, 5.4, 6.5], "RPBE": [0.41, 1.05, 3.2, 4.9, 6.1], "bonds_at_the_saddle": "C–H 1.59 Å", "log10_prefactor": 14.1}, {"step": "CH2CN* → CHCN* + H*", "times": "2", "rev-vdW-DF2": [-0.27, 0.78, 6.0, 7.2, 8.1], "r²SCAN+rVV10": [-0.45, 0.71, 6.8, 7.9, 8.6], "optB88-vdW": [-0.16, 0.89, 4.8, 6.2, 7.2], "RPBE": [-0.13, 0.92, 4.5, 6.0, 7.0], "bonds_at_the_saddle": "C–H 1.43 Å", "log10_prefactor": 14.1}, {"step": "CHCN* → CN* + CH*", "times": "2", "rev-vdW-DF2": [-1.27, 0.35, 9.8, 10.4, 10.8], "r²SCAN+rVV10": [-1.48, 0.36, 9.7, 10.3, 10.8], "optB88-vdW": [-1.31, 0.33, 10.0, 10.6, 11.0], "RPBE": [-1.34, 0.35, 9.8, 10.4, 10.8], "bonds_at_the_saddle": "C–C 1.94 Å", "log10_prefactor": 13.5}, {"step": "CH3N* → CH2N* + H*", "times": "2", "rev-vdW-DF2": [-0.19, 0.52, 8.1, 8.8, 9.3], "r²SCAN+rVV10": [-0.3, 0.49, 8.4, 9.1, 9.6], "optB88-vdW": [-0.13, 0.6, 7.2, 8.1, 8.7], "RPBE": [-0.11, 0.62, 7.0, 7.9, 8.6], "bonds_at_the_saddle": "C–H 1.56 Å", "log10_prefactor": 13.4}, {"step": "CH2N* → HCN* + H*", "times": "2", "rev-vdW-DF2": [-0.84, 0.38, 10.5, 10.9, 11.3], "r²SCAN+rVV10": [-1.12, 0.27, 11.6, 11.9, 12.1], "optB88-vdW": [-0.72, 0.49, 9.3, 10.0, 10.5], "RPBE": [-0.79, 0.45, 9.7, 10.3, 10.7], "bonds_at_the_saddle": "C–H 1.45 Å", "log10_prefactor": 14.3}, {"step": "HCN* → CH* + N*", "times": "2", "rev-vdW-DF2": [-0.8, 0.97, 3.3, 5.0, 6.3], "r²SCAN+rVV10": [-0.92, 1.04, 2.6, 4.5, 5.8], "optB88-vdW": [-0.84, 0.92, 3.9, 5.5, 6.7], "RPBE": [-0.83, 0.98, 3.2, 5.0, 6.2], "bonds_at_the_saddle": "C–N 2.00 Å", "log10_prefactor": 13.6}, {"step": "CN* → C* + N*", "times": "2", "rev-vdW-DF2": [-0.63, 1.5, -2.3, 0.4, 2.3], "r²SCAN+rVV10": [-0.75, 1.57, -3.1, -0.3, 1.8], "optB88-vdW": [-0.63, 1.48, -2.1, 0.6, 2.5], "RPBE": [-0.54, 1.49, -2.2, 0.5, 2.4], "bonds_at_the_saddle": "C–N 1.85 Å", "log10_prefactor": 13.6}, {"step": "CH2* → CH* + H*", "times": "2", "rev-vdW-DF2": [-0.88, 0.18, 11.9, 12.1, 12.2], "r²SCAN+rVV10": [-1.08, 0.09, 12.8, 12.9, 12.9], "optB88-vdW": [-0.86, 0.22, 11.4, 11.7, 11.9], "RPBE": [-0.92, 0.15, 12.2, 12.3, 12.5], "bonds_at_the_saddle": "C–H 1.46 Å", "log10_prefactor": 13.7}, {"step": "CH* → C* + H*", "times": "10", "rev-vdW-DF2": [0.11, 1.28, 0.6, 2.8, 4.4], "r²SCAN+rVV10": [0.01, 1.27, 0.7, 2.9, 4.4], "optB88-vdW": [0.17, 1.33, 0.1, 2.3, 4.0], "RPBE": [0.25, 1.32, 0.2, 2.5, 4.1], "bonds_at_the_saddle": "C–H 1.58 Å", "log10_prefactor": 14.1}, {"step": "2 C* → C2*", "times": "6", "rev-vdW-DF2": [-0.17, 1.71, -4.8, -1.7, 0.5], "r²SCAN+rVV10": [-0.07, 1.87, -6.5, -3.1, -0.7], "optB88-vdW": [-0.24, 1.65, -4.1, -1.1, 1.0], "RPBE": [-0.37, 1.5, -2.5, 0.2, 2.2], "bonds_at_the_saddle": "C–C 2.04 Å", "log10_prefactor": 13.4}, {"step": "2 H* → H2*", "times": "15", "rev-vdW-DF2": [1.03, 1.07, 2.5, 4.6, 6.0], "r²SCAN+rVV10": [1.21, 1.23, 0.6, 3.0, 4.8], "optB88-vdW": [1.0, 1.05, 2.8, 4.7, 6.1], "RPBE": [1.01, 1.06, 2.7, 4.7, 6.1], "bonds_at_the_saddle": "H–H 1.05 Å", "log10_prefactor": 14.0}, {"step": "H2* → H2(g)", "times": "15", "rev-vdW-DF2": [0.43, 0.43, 10.3, 11.0, 11.5], "r²SCAN+rVV10": [0.58, 0.58, 8.8, 9.7, 10.4], "optB88-vdW": [0.37, 0.37, 11.0, 11.5, 11.9], "RPBE": [0.25, 0.25, 12.2, 12.6, 12.8], "log10_prefactor": 14.8}, {"step": "W* → W(s)", "values": "as above"}]}, "by_thermodynamics": {"about": "Each reactant's most favourable overall reaction by itself or with the film, whatever its rate, among the calculated solids and this network's gases, by rev-vdW-DF2's free energy at 300 °C.", "W((CH3)3CN)2(N(CH3)2)2": {"reaction": "19 W(s) + W((CH3)3CN)2(N(CH3)2)2(g) → 4 W2N(s) + 12 WC(s) + 15 H2(g)", "electronic energy, and free energy at 200, 300 and 400 °C with each gas at 1 bar, in eV": {"rev-vdW-DF2": [-3.32, -14.01, -15.5, -17.01], "r²SCAN+rVV10": [-1.7, -12.39, -13.88, -15.39], "optB88-vdW": [-2.78, -13.46, -14.96, -16.47], "RPBE": [2.72, -7.97, -9.46, -10.97]}, "agreement": "The functionals agree on the sign at 300 °C, where they differ by up to 6.04 eV, or 45% of its mean size."}, "CH3CH2OH": {"reaction": "2.362 W(s) + CH3CH2OH(g) → 0.02128 W17O47(s) + 2 WC(s) + 3 H2(g)", "electronic energy, and free energy at 200, 300 and 400 °C with each gas at 1 bar, in eV": {"rev-vdW-DF2": [-1.23, -2.7, -2.87, -3.05], "r²SCAN+rVV10": [-1.01, -2.49, -2.66, -2.83], "optB88-vdW": [-1.32, -2.79, -2.96, -3.14], "RPBE": [-0.2, -1.67, -1.84, -2.02]}, "agreement": "The functionals agree on the sign at 300 °C, where they differ by up to 1.12 eV, or 43% of its mean size."}}, "decomposition_in_the_gas": {"method": "Single points in Gaussian bases in our DFT code, on PBE0-D3(BJ) structures, for the single steps that a search with the learned potential OrbMol-v2 found likeliest. Saddles have transition-state theory's rates, and bonds that break without one a ceiling, from rejoining at every collision. The rates are for 10 Pa of the vapour in 100 Pa of N2, and are forward ones alone, so less is lost where the products rejoin. Surfaces, chains and routes of several steps aren't counted, and can be far faster. Against 5 measured rates of silanes' and aluminium alkyls' eliminations at high pressure, the rates were off by a mean factor of 18.1 in ωB97M-V, 19.8 in PBE0-D3(BJ) and 86.0 in r²SCAN-D4. As free-energy barriers, in ωB97M-V, 8 differences between them of over 0.2 eV (0.68 on average) were 29% off, and 100% had the right sign. So ωB97M-V missed our pass mark (tenfold, with differences under 50% off and 85% right in sign). No transition metal's rate was checked, nor the slowing at low pressure. These rates aren't in the simulation.", "W((CH3)3CN)2(N(CH3)2)2": {"fastest_at_400_°C": "W((CH3)3CN)2(N(CH3)2)2 → W((CH3)3CN)2(CH3NCH2) + HN(CH3)2", "log10 of the calculated channels' forward rate per second at 200, 300 and 400 °C": {"ωB97M-V": [-10.3, -5.3, -1.9], "PBE0-D3(BJ)": [-10.3, -5.1, -1.4], "r²SCAN-D4": [-8.5, -3.5, -0.1], "ωB97M(2)": [-10.2, -5.3, -1.8]}}, "CH3CH2OH": {"fastest_at_400_°C": "CH3CH2OH → C2H4 + H2O", "log10 of the calculated channels' forward rate per second at 200, 300 and 400 °C": {"ωB97M-V": [-16.4, -11.2, -7.5], "PBE0-D3(BJ)": [-16.1, -10.9, -7.2], "r²SCAN-D4": [-14.7, -9.7, -6.2], "ωB97M(2)": [-16.9, -11.6, -7.8], "CCSD(T)": [-17.1, -11.8, -7.9]}}}}, "simulated_growth": {"about": "Simulated every 25 °C. Growth is the metal's atoms a nm² in the last cycle, and counts from 0.15. It's unlimited, as in chemical vapour deposition, if it's over 30 or if a dose of the precursor by itself still deposits over a quarter as much after 200 to 1,900 s of it, on the shared steps, which lack any traps or routes that this cycle's add. That deposit may then still be changing, by tenfold or more. What one reactant deposits otherwise is named at about that share, and etching is a net loss of the metal. Such rates assume an endless supply of gas. Self-limited growth needn't be saturated, since the cycle may clear the residues that stop a reactant by itself. A window is where growth is self-limited, the metal's share of the deposit is within 9 at.% of the film's, the precursor doesn't go on depositing with its residues, and no foreign solid is named. One is named only if it's favoured at the end of every dose (in unlimited growth, of the precursor's), among the elements and the incomplete set of compounds, nearly all binary, that were calculated. The face also has to hold over one atom a nm² of each of its foreign elements, even if only in whole ligands, so a solid may be favoured within a window too. Of several, the one that gains most for each of its atoms is named, though another may be more stable. All four functionals put every checked deposition from a halide, a carbonyl or RuO4 too far uphill, by about half of its enthalpy's mean size, so a lack of growth, or etching, may be false even where they agree.", "doubt": "The precursor's carbon has no sink in the model's main runs, so any that stays shuts the face, and limits the growth by assumption. A lack of deposition by the precursor alone, or a window's upper end, is therefore no sign that it's stable. In the other limit, if its carbon can also become graphite with no barrier, which may be too easy, the precursor alone first goes on depositing at 450 °C in rev-vdW-DF2. Only bare C atoms and chains become graphite, so any other fragments can jam the face, and delay that by over 100 K.", "rev-vdW-DF2": {"outcomes": {"50 to 650 °C": "no growth of W, with solid C favoured"}, "°C": [100, 150, 200, 250, 300, 350, 400], "W in a cycle": [0, 0, 0, 0, 0, 0, 0], "W from the precursor alone, with no sink for its carbon": [0, 0, 0, 0, 0, 0, 0], "W from the precursor alone, if its residues can form solids, and its carbon graphite, with no barrier": [0, 0, 0, 0, 0, 0, 0.022], "C left in broken ligands by its first dose": [12, 12, 11, 10, 10, 9.5, 9.0], "at_400_°C_where_the_cycles_give_no_growth": {"left_on_each_nm2": {"C2*": 7.0, "O*": 2.5}}}, "r²SCAN+rVV10": {"outcomes": {"50 °C": "no growth of W, with solid WC favoured", "75 to 650 °C": "no growth of W, with solid C favoured"}, "°C": [100, 150, 200, 250, 300, 350, 400], "W in a cycle": [0, 0, 0, 0, 0, 0, 0], "W from the precursor alone, with no sink for its carbon": [0, 0, 0, 0, 0, 0, 0], "W from the precursor alone, if its residues can form solids, and its carbon graphite, with no barrier": [0, 0, 0, 0, 0, 0, 0], "C left in broken ligands by its first dose": [11, 12, 11, 10, 10, 9.8, 9.5], "at_400_°C_where_the_cycles_give_no_growth": {"left_on_each_nm2": {"C2*": 7.0, "O*": 2.2, "N*": 0.09}}}, "optB88-vdW": {"outcomes": {"50 to 650 °C": "no growth of W, with solid C favoured"}, "°C": [100, 150, 200, 250, 300, 350, 400], "W in a cycle": [0, 0, 0, 0, 0, 0, 0], "W from the precursor alone, with no sink for its carbon": [0, 0, 0, 0, 0, 0, 0], "W from the precursor alone, if its residues can form solids, and its carbon graphite, with no barrier": [0, 0, 0, 0, 0, 0, 0.022], "C left in broken ligands by its first dose": [9.0, 12, 11, 10, 9.8, 9.5, 8.8], "at_400_°C_where_the_cycles_give_no_growth": {"left_on_each_nm2": {"C2*": 7.0, "O*": 2.6}}}, "RPBE": {"outcomes": {"50 to 600 °C": "no growth of W, with solid WC favoured", "625 to 650 °C": "no growth of W, with solid C favoured"}, "°C": [100, 150, 200, 250, 300, 350, 400], "W in a cycle": [0, 0, 0, 0, 0, 0, 0], "W from the precursor alone, with no sink for its carbon": [0, 0, 0, 0, 0, 0, 0], "W from the precursor alone, if its residues can form solids, and its carbon graphite, with no barrier": [0, 0, 0, 0, 0, 0, 0], "C left in broken ligands by its first dose": [1.1, 0.96, 1.1, 2.8, 2.0, 1.3, 0.81], "at_400_°C_where_the_cycles_give_no_growth": {"left_on_each_nm2": {"C2*": 5.4, "O*": 5.0, "N*": 0.23, "C*": 0.063}}}, "rev-vdW-DF2, if every adsorbate crowds every other": {"50 to 125 °C": "no growth of W, with solid WC favoured", "150 to 250 °C": "no growth of W, with solid C favoured", "275 to 600 °C": "no growth of W, with solid WC favoured", "625 to 650 °C": "no growth of W, with solid C favoured"}}, "one_simulated_cycle": {"about": "Cycle 100 of rev-vdW-DF2's simulation at 400 °C, on each nm². Only the largest amounts are given.", "doses": [{"dose": "W((CH3)3CN)2(N(CH3)2)2", "gases_given_off_less_taken_up": {}, "left_after_its_purge": {"C2*": 7.0, "O*": 2.5}}, {"dose": "CH3CH2OH", "gases_given_off_less_taken_up": {}, "left_after_its_purge": {"C2*": 7.0, "O*": 2.5}}]}, "simulated_window_up_to_400_°C": {"rev-vdW-DF2": "none", "r²SCAN+rVV10": "none", "optB88-vdW": "none", "RPBE": "none", "agreement": "No functional has one.", "rev-vdW-DF2, if every adsorbate crowds every other": "none"}}